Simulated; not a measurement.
{"formula": "Mg2Ir3Zn", "space_group": "P6_3/mmc", "property": "plasma frequency and Fermi velocity", "method": {"name": "r²SCAN", "program": "The DFT code and BoltzTraP2 26.3.1", "known_error": "In our tests on 28 metals, its plasma frequencies missed the measured ones by 13% in the median and were mostly too high, most of all in the magnets Fe and FeSn, at 1.7 and 2.6 times the measured."}, "notes": ["BoltzTraP2 interpolated the bands from 533 irreducible k-points. The sums over the Fermi surface are at 300 K, without spin–orbit coupling. The plasma frequency is Drude's, unscreened. All electrons are taken to have one mean free path λ, which isn't calculated. Correlations that make electrons heavier are left out.", "These are the figures of the magnetic order that is given, and can change much with that order."], "caution": "The crystal's structure or ground state is in some doubt; see the notes after the results.", "structure": {"cell": {"a": 5.274, "c": 7.966}, "sites": [["Mg", "4f", "1/3", "2/3", 0.0684], ["Ir", "6h", 0.8281, 0.6562, 0.25], ["Zn", "2a", 0, 0, 0]], "relaxed_in": "r²SCAN", "starting_structure": "a calculated one from the Open Quantum Materials Database"}, "values": {"plasma_frequency_eV": 2.65, "rms_fermi_velocity_1e5_m_per_s": 2.65, "resistivity_times_mean_free_path_1e-16_ohm_m2": 20.5, "lowest_plasma_frequency_eV": 1.65, "highest_plasma_frequency_eV": 3.03, "resistivity_times_mean_free_path_along_best_axis_1e-16_ohm_m2": 16.2, "resistivity_times_mean_free_path_along_worst_axis_1e-16_ohm_m2": 43.7}, "ground_state": {"method": "r²SCAN", "program": "dft", "energy_above_hull_meV_per_atom": 94, "magnetic_order": "antiferromagnetic", "kind_of_order_is_decided_in_this_method": false}, "notes_on_the_results": {"notes": ["The plasma frequency is 3.03 eV in the ab plane and 1.65 along c, with a root mean square of 2.65. On their own k-mesh, these sums have 0.61 states per eV and atom at the Fermi level.", "The resistivity times λ is 16.2 × 10⁻¹⁶ Ω m² in the ab plane and 43.7 along c, with a harmonic mean of 20.5.", "The remaining notes are on the crystal's structure and ground state.", "The magnetic order is undecided, since the lowest states are too close to rank with confidence. DFT often gives a metal weak moments that the real one lacks, so this one's may not be real.", "The moments vanish in a run with spin–orbit coupling, so the magnetic order that is given may exist only without it."]}, "run_times": {"this_property": ["r²SCAN single point with band energies, 11 runs (24 atoms, 400 k-points, spin-polarised): from 54 s (bands at 267 k-points) to 2.4 min (bands at 160 k-points) on 16 vCPUs, summing to 18 min.", "BoltzTraP2, band interpolation and Boltzmann transport, 4 runs (24 atoms, 44 bands): from 5 s (91 irreducible k-points) to 29 s (533 irreducible k-points) on 4 vCPUs (Intel Xeon), summing to 45 s.", "Together these used 4.9 vCPU-hours."]}}